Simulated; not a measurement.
{"formula": "PbAlIrO6", "space_group": "P-31c", "property": "Mössbauer parameters", "of": {"nucleus": "193Ir"}, "method": {"name": "r²SCAN", "program": "dft", "known_error": "These runs use the DFT code's usual PAW data, as the ground state did."}, "notes": ["The hyperfine field rests on the calculated magnetic order, leaves out its orbital and dipolar parts, which can be as large, and isn't given as a value. It has hardly been tested at this nucleus, and may be several times off.", "Spin–orbit coupling is left out, which can move the gradients at and beside Pb and Ir. In our tests it moved some heavy elements' by next to nothing, and Bi's in Bi₂Se₃ by over half.", "The gradients are those of the magnetic state, whose order, uneven filling of the orbitals or slight distortion can give a site a gradient or an asymmetry that the structure's symmetry forbids.", "The gradient at Ir depends on how its open d shell is filled, which spin–orbit coupling, left out here, can change. In our tests on four salts of Fe with nearly degenerate d orbitals, the splittings were mostly 1.6 to 3 times too large.", "The remaining notes are on the crystal's structure and ground state.", "Without a U, r²SCAN can turn an insulating oxide or halide with moments into a metal.", "The magnetic orders were compared without spin–orbit coupling, which is strong on Ir, and can change which is lowest.", "r²SCAN can give a metal moments that are too large, or that the real one lacks, and can choose the wrong order."], "caution": "The crystal's structure or ground state is in some doubt; see the notes after the results.", "values": {"sites": {"Ir": {"isomer_shift_mm_per_s": 0.14, "quadrupole_splitting_mm_per_s": 1.88, "Vzz_1e21_V_per_m2": 12.2, "asymmetry": 0, "Vzz_axis": "along c", "contact_hyperfine_field_T": null}}}, "structure": {"cell": {"a": 5.049, "c": 9.251}, "sites": [["Pb", "2b", 0, 0, 0], ["Al", "2c", "1/3", "2/3", 0.25], ["Ir", "2d", "2/3", "1/3", 0.25], ["O", "12i", 0.0071, 0.3683, 0.1374]], "relaxed_in": "r²SCAN", "starting_structure": "a calculated one from the Alexandria database"}, "ground_state": {"method": "r²SCAN", "program": "dft", "energy_above_hull_meV_per_atom": 56, "magnetic_order": "antiferromagnetic"}, "notes_on_the_results": {"notes": ["The parameters are for atoms at rest. Velocities are for the γ ray of 73 keV. The splitting has the sign of eQVzz, for the ground level's tabulated quadrupole moment Q of +751 mb (Stone, IAEA, INDC(NDS)-0833, 2021).", "At Ir the calculation gives a contact hyperfine field of size 52.2 T.", "By Löwdin's projections in the DFT code, Ir's d orbitals hold 6.72 electrons, and dxy + dx²−y² − (dxz + dyz)/2 − dz² is +0.05, with z along the axis of Vzz. These counts move charge from anions to cations, so they compare only between sites with like neighbours, and to about 0.03 electron. A positive imbalance makes Vzz more positive, but uneven p orbitals, which aren't counted, often outweigh it.", "The isomer shift is against Ir metal, from the density at the nucleus by a straight line that is fitted to the measured shifts of 7 sites. So few sites make the known error itself unsure, and five of them are complex ions, which we calculated in salts of our own choice.", "The remaining notes are on the crystal's structure and ground state.", "The Ir ions lie on a symmetry axis and, by a rough count from the net moment, may have their d level partly filled, and no run started from a Jahn–Teller distortion that alternates from ion to ion. So r²SCAN could have missed a gap that needs such a distortion, or an order of the orbitals or charges.", "We don't give the band gap with spin–orbit coupling, which is in doubt."]}, "run_times": {"this_property": ["r²SCAN single point with electric field gradients (18 atoms, 1,183 k-points, spin-polarised): 40 s on 16 vCPUs (Intel Xeon).", "r²SCAN single point with electric field gradients on a coarser k-mesh as a check (18 atoms, 600 k-points, spin-polarised): 4.2 min on 4 vCPUs (Intel Xeon).", "r²SCAN single point (18 atoms, 600 k-points, spin-polarised): 68 s on 16 vCPUs (Intel Xeon).", "Together these used 45 vCPU-minutes."]}}